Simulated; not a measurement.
{"step": "Ni(tmeda)Cl2* → NiCl2* + tmeda*", "covered_by": "CH3CH(CH2)CH3*, 5 in the cell, or 3.0 a nm²", "abbreviations": {"CH3CH(CH2)CH3": "isobutyl, C4H9", "tmeda": "tetramethylethylenediamine, C6H16N2"}, "face": "NiAl(110)", "about": "Part of a network of reactions for the thermal atomic layer deposition of NiAl on itself. The slab was cut from the crystal at rev-vdW-DF2's lattice (a = 2.881 Å), and is 6.2 Å thick, with its lowest 50% of atoms held and Al and Ni outermost. In rev-vdW-DF2 it had the lowest surface energy of 8 endings of 5 low-index faces that aren't polar, each in its smallest cell, at chemical potentials midway between those of the film's equilibria with its two neighbouring solids. In rev-vdW-DF2's tests of this slab with Cl, CO and an adatom, a finer k-mesh than the energies' moved an energy of adsorption by up to 0.02 eV (1.2%), a wider cell (where the site was the same) by 0.01 eV (1.1%), and more held layers by 0.04 eV (2.9%), where the percentages are of those energies' mean size.", "method": "Plane-wave PAW DFT in our DFT code. rev-vdW-DF2 made the structures and vibrations, from starts that learned potentials proposed, and r²SCAN+rVV10, optB88-vdW and RPBE are single points on those structures. optB88-vdW is close kin to rev-vdW-DF2, so their agreement shows little. RPBE has no dispersion, so it binds large fragments too weakly, to the slab and to each other. A star marks what is adsorbed. Energies are electronic, with no zero-point energy unless they say so. PET-MAD ran with D3 dispersion. The slab is Al56Ni56, with its lowest 56 atoms held, in a cell of 1.64 nm² by 27.5 Å, with a dipole correction. Its k-mesh is 2×2 shifted for structures and 3×3 for energies, which are extrapolated from a Gaussian smearing of 0.2 eV. Each energy had a search for lower electronic states. rev-vdW-DF2's also tested for a magnet, and the other methods have spin only where it found one. In a bond or a structure the slab's atoms are marked (s) and the layer's (l), and z is from the slab's highest atom under the layer alone. Atoms count as bonded within 1.22 times the sum of their covalent radii plus 0.1 Å, and hollows of different stacking aren't told apart. Wavenumbers are with the slab held still, so by the reduced mass the stretch of a bond to one of its atoms is too low, by up to about half where that atom is much the lighter. The layer is held still too, so the stretch of a heavy atom's bond to one of its light atoms can be several times too low. The layer's copies are spectators, and whatever the equation names is added to them. Every structure has that same count, which stay whole on the slab but are arranged anew, and its energy is taken against the layer alone, as its own search arranged it, which needn't be the lowest way. What is added can squeeze the spectators into the rest of a small cell, which can cost more than on a wide face at this coverage. Only a metal atom that is added, bare or in a complex, may bond to spectators, and not if one of its ligands is their like. Any other bond to one counts as another species, and so as another step. Whether such a layer would form, or last at a process's temperature, isn't tested here. Each reactant and product is at its lowest found, in a cell of its own with the whole layer. But Ni(tmeda)Cl2* was sought by landing the free molecule, so a lower form may lie behind a barrier. A path may pass through such a form, and the values still count from the given one.", "the_layer_alone_in_rev-vdW-DF2": {"copies_by_their_bonds": {"C to 1 Al": 3, "C to 1 Al and 1 Ni": 2}}, "search": "The learned potential PET-MAD began 64 scans, and refined the lowest. DFT tried 4 of its lowest paths, and a lower one may exist. Moves between sites, of the spectators too, are taken to be faster than the step.", "known_errors": ["Against 15 barriers of small molecules on Ru, Rh, Ir and NiAl, derived from measurements (three are those of functionals that match molecular beams, one of them RPBE), the mean absolute error was 0.41 eV (46% of the mean size) in rev-vdW-DF2, 0.50 (55%) in r²SCAN+rVV10, 0.35 (39%) in optB88-vdW and 0.16 (18%) in RPBE. On average rev-vdW-DF2 put the 7 from the gas 0.56 eV (77%) too low, the 5 splittings on the surface 0.29 eV (31%) too low and the 3 recombinations 0.28 eV (22%) too high. In rev-vdW-DF2, 29 differences between them of over 0.2 eV (0.87 on average) were 58% off, and 86% had the right sign. So rev-vdW-DF2 missed our pass mark (0.2 eV and 25%, with differences under 50% off and 85% right in sign). RPBE met it. Trends between faces are barely tested. No measured case had a halogen, a precursor or a large ligand, or was on Mo or a silicide.", "In all 26 whole reactions that were checked against tabulated enthalpies (of metal halides, carbonyls and RuO₄), all four methods put the way from the gaseous precursor to the film too far uphill, by a mean 1.6 to 1.9 eV a molecule (47% to 57% of the mean size). Their spread doesn't show this error, and how it's shared among the steps is unknown.", "That check is of clean faces. Among spectators only two values were checked, water's binding among O on Ru and CO's barrier to burning among O on Rh (with 0.44 of a layer, against the measured 0.5), and the mean absolute error was 0.18 eV (20% of the mean size) in rev-vdW-DF2, 0.33 (37%) in r²SCAN+rVV10, 0.18 (21%) in optB88-vdW and 0.27 (30%) in RPBE. These are too few for a pass.", "A lower arrangement may exist. A fragment that is no step's reactant has seldom had such a start.", "Of 161 random states and tops on covered faces, a search twice as long from another seed found one lower by over 0.1 eV for 29 (18%), by 1.12 eV at most, and only a higher one for 25. It found one for 1 of the 2 that had none.", "In 14 random cases with no spin in the narrower cells, VASP's r²SCAN+rVV10 gave the saddles' heights over their two ends within 0.008 eV of this program's on average (1.0% of their mean size), and 0.04 eV at worst."], "outcome": "On the lowest proposed path DFT couldn't converge this step's saddle, so the barrier is only an estimate, which may be too high or too low. The top is no stationary point: DFT relaxed it with its reacting coordinates held where PET-MAD's path was highest, and with springs on any other bond within the adsorbate that was about to part. Its distances from the slab were held too, as a first relaxation slid away from that point or was otherwise unsound. ", "in_rev-vdW-DF2": {"apart": {"Ni(tmeda)Cl2*": "Cl to 1 Al and 1 Ni; Cl to 1 Al"}, "at_the_top": {"bonds_to_the_slab_Å": {"Cl26–Al(s)": [2.57], "Cl26–Ni(s)": [2.57], "Cl27–Al(s)": [2.39]}, "own_bonds_Å": {"Ni1–N6": 2.03, "C2–N6": 1.48, "N6–C7": 1.47, "N6–C11": 1.49, "C11–C14": 1.51, "Ni1–N17": 2.17, "C14–N17": 1.48, "N17–C18": 1.48, "N17–C22": 1.47, "Ni1–Cl26": 2.32, "Ni1–Cl27": 2.28}, "bader_charge_e": -0.57, "bader_charges_e": {"Ni1": 0.69, "C2": 0.28, "N6": -0.94, "C7": 0.31, "C11": 0.31, "C14": 0.32, "N17": -0.94, "C18": 0.3, "C22": 0.31, "Cl26": -0.71, "Cl27": -0.74}, "work_function_eV": {"the_layer_alone": 4.23, "with_it": 3.18}, "moment_of_the_cell_μB": 1.18, "wavenumbers_cm-1": "33i 35 45 65 71 86 89 98 111 126 150 178 184 188 202 222 226 242 248 265 291 312 333 372 409 431 451 463 489 593 767 797 932 943 989 1007 1017 1037 1053 1083 1090 1115 1145 1171 1203 1230 1231 1265 1267 1332 1368 1390 1392 1412 1420 1422 1427 1430 1436 1444 1444 1447 1452 1455 1463 2878 2880 2887 2904 2913 2923 2981 2994 2997 3004 3020 3023 3035 3051 3089 3099", "to_the_nearest_spectators_Å": ["H3–H(l) 2.17", "C7–H(l) 2.55", "H4–C(l) 2.57"], "structure_Å": "Ni1 0.00 0.00 2.93; C2 2.17 1.67 3.61; H3 2.63 0.71 3.86; H4 2.66 2.47 4.19; H5 2.31 1.85 2.54; N6 0.72 1.63 3.91; C7 0.10 2.89 3.49; H8 0.29 3.03 2.41; H9 -0.98 2.85 3.65; H10 0.53 3.75 4.05; C11 0.52 1.48 5.37; H12 1.23 2.11 5.93; H13 -0.50 1.83 5.62; C14 0.68 0.02 5.73; H15 0.51 -0.14 6.82; H16 1.70 -0.32 5.50; N17 -0.26 -0.80 4.94; C18 -1.65 -0.58 5.40; H19 -2.31 -1.31 4.93; H20 -1.71 -0.69 6.50; H21 -2.00 0.42 5.11; C22 0.10 -2.21 5.11; H23 -0.55 -2.83 4.49; H24 -0.02 -2.52 6.17; H25 1.14 -2.36 4.81; Cl26 -1.94 0.76 1.91; Cl27 1.63 -1.44 2.25; Al(s) -3.30 0.81 -0.27; Ni(s) -0.88 0.01 -0.32; Al(s) 1.45 -0.83 -0.05; H(l) 4.35 -0.60 3.70; H(l) -1.38 4.52 2.20; C(l) 3.51 4.58 3.00"}}, "notes": ["Each method takes the free molecule at its own lowest spin, with 0 unpaired electrons in rev-vdW-DF2, but 2 in r²SCAN+rVV10 and 2 in RPBE. On the surface they all began from rev-vdW-DF2's spin, so one that favours another may bind it too weakly, by up to several tenths of an eV.", "The clean face's top is no saddle.", "The two faces' tops are bound in unlike ways, so their difference includes a change of path.", "In RPBE the reactant lies above the free molecule at this structure, so barriers and rates from that state mean little there."], "doubts": ["The barrier to getting through the layer from the gas has no estimate here, and may be what limits this step."], "run_times": ["a search for a fragment's layers with the learned potential PET-MAD (255 atoms): 14,221 s on 16 vCPUs (Intel Xeon).", "anneals by molecular dynamics, and relaxations with a learned potential, and not DFT (177 atoms): 69 s on one shared H100.", "relaxations with a learned potential, and not DFT (177 atoms): 2 s on one shared H100.", "rev-vdW-DF2 relaxation of a slab in our DFT code, 4 runs (177 atoms): 390 to 744 s each on 16 vCPUs (AMD EPYC, Intel Xeon).", "rev-vdW-DF2 single point on a slab in our DFT code, with a search for lower electronic states, 3 runs (177 atoms): 68 to 1,154 s each on 16 vCPUs (AMD EPYC, Intel Xeon).", "a search for a fragment's poses with the learned potential PET-MAD (139 atoms): 612 s on 16 vCPUs (AMD EPYC).", "a search for a step's saddles with the learned potential PET-MAD, 2 runs (139 to 204 atoms): 7,922 to 9,308 s each on 16 vCPUs (Intel Xeon).", "a search for a fragment's poses among spectators with the learned potential PET-MAD (204 atoms): 826 s on 16 vCPUs (AMD EPYC).", "rev-vdW-DF2 search for a saddle and its ends in our DFT code, with the learned potential PET-MAD choosing the steps (204 atoms): 14,936 s on 16 vCPUs (AMD EPYC).", "r²SCAN+rVV10 single point on a slab in our DFT code, with a search for lower electronic states (177 atoms): 316 s on 16 vCPUs (AMD EPYC).", "optB88-vdW single point on a slab in our DFT code, with a search for lower electronic states (177 atoms): 131 s on 16 vCPUs (AMD EPYC).", "RPBE single point on a slab in our DFT code, with a search for lower electronic states (177 atoms): 79 s on 16 vCPUs (AMD EPYC).", "rev-vdW-DF2 relaxation of a held top in our DFT code, with the learned potential PET-MAD choosing the steps (204 atoms): 495 s on 16 vCPUs (AMD EPYC).", "rev-vdW-DF2 single point on a slab in our DFT code, with a search for lower electronic states (204 atoms): 565 s on 32 vCPUs (Intel Xeon).", "r²SCAN+rVV10 single point on a slab in our DFT code, with a search for lower electronic states (204 atoms): 429 s on 32 vCPUs (AMD EPYC).", "optB88-vdW single point on a slab in our DFT code, with a search for lower electronic states (204 atoms): 243 s on 32 vCPUs (AMD EPYC).", "RPBE single point on a slab in our DFT code, with a search for lower electronic states (204 atoms): 406 s on 32 vCPUs (Intel Xeon).", "rev-vdW-DF2 force constants of an adsorbate by finite differences in our DFT code, 5 runs (204 atoms): 1,721 to 5,803 s each on 16 vCPUs (AMD EPYC, Intel Xeon)."]}